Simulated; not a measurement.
{"formula": "ZrTiSbP", "space_group": "P6_3mc", "property": "plasma frequency and Fermi velocity", "method": {"name": "r²SCAN", "program": "The DFT code and BoltzTraP2 26.3.1", "known_error": "In our tests on 28 metals, its plasma frequencies missed the measured ones by 13% in the median and were mostly too high, most of all in the magnets Fe and FeSn, at 1.7 and 2.6 times the measured."}, "notes": ["BoltzTraP2 interpolated the bands from 1800 irreducible k-points. The sums over the Fermi surface are at 300 K, without spin–orbit coupling. The plasma frequency is Drude's, unscreened. All electrons are taken to have one mean free path λ, which isn't calculated. Correlations that make electrons heavier are left out."], "values": {"plasma_frequency_eV": 2.3, "rms_fermi_velocity_1e5_m_per_s": 3.74, "resistivity_times_mean_free_path_1e-16_ohm_m2": 37.8, "lowest_plasma_frequency_eV": 2.18, "highest_plasma_frequency_eV": 2.36, "resistivity_times_mean_free_path_along_best_axis_1e-16_ohm_m2": 34.7, "resistivity_times_mean_free_path_along_worst_axis_1e-16_ohm_m2": 46.1}, "structure": {"cell": {"a": 3.744, "c": 12.943}, "sites": [["Zr", "2b", "1/3", "2/3", 0], ["Ti", "2b", "1/3", "2/3", 0.2964], ["Sb", "2b", "1/3", "2/3", 0.6559], ["P", "2a", 0, 0, 0.3893]], "relaxed_in": "r²SCAN", "starting_structure": "a calculated one from the Open Quantum Materials Database"}, "ground_state": {"method": "r²SCAN", "program": "dft", "energy_above_hull_meV_per_atom": 9, "magnetic_order": "none"}, "notes_on_the_results": {"notes": ["The plasma frequency is 2.36 eV in the ab plane and 2.18 along c, with a root mean square of 2.30. On their own k-mesh, these sums have 0.28 states per eV and atom at the Fermi level.", "The resistivity times λ is 34.7 × 10⁻¹⁶ Ω m² in the ab plane and 46.1 along c, with a harmonic mean of 37.8."]}, "run_times": {"this_property": ["r²SCAN single point with band energies, 2 runs (8 atoms, 363 k-points): 19 s (bands at 60 k-points) and 24 s (bands at 108 k-points) on 4 vCPUs (AMD EPYC).", "r²SCAN single point with band energies, 7 runs (8 atoms, 363 k-points): from 14 s (bands at 260 k-points) to 63 s (bands at 1,800 k-points) on 16 vCPUs (AMD EPYC), summing to 3.2 min.", "BoltzTraP2, band interpolation and Boltzmann transport, 5 runs (8 atoms): from 4 s (9 bands, 60 irreducible k-points) to 25 s (9 bands, 1,800 irreducible k-points) on 4 vCPUs (AMD EPYC), summing to 44 s.", "Together these used 56 vCPU-minutes."]}}